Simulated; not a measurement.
{"formula": "NbFe3B2", "space_group": "Cmmm", "property": "orbital make-up of the electronic states", "method": {"name": "r²SCAN, with Löwdin's projections of the states", "program": "our DFT code", "known_error": "In our tests on 61 crystals, our DFT code and VASP agreed within 0.05 eV on a centre and 1 point on a share nine times in ten, but another choice of orbitals often changes a share by 10 to 60% of itself, and typically moves a centre by 0.1 eV, or by 0.3 for an early metal's d and 0.7 for a metal's p."}, "notes": ["Our DFT code projects the states on free atoms' orbitals, made orthogonal by Löwdin's method, and our own script averages over energy, so counts and shares are approximate.", "A shell's centre is the mean energy of the middle 80% of its filled states, over all its element's atoms, and its marks are the means around their 10% and 90% points. Its count includes its share of the bonds, so a formally empty shell has one too.", "Energies are from the Fermi level, and states are counted down to −12 eV, or −17 for Nb 4d and B 2p. A shell may have gaps between its marks, so its centre is a mean and needn't be a level. Weight in a distant band can pull a mark far out, and the centre too.", "Densities of states are of both spins, and are converged to about 5%, except beside narrow peaks and in dips. Those at the Fermi level are averaged over about 0.1 eV, so beside a steep edge they take in its tail.", "The rest of the states lies in shells that aren't named, such as most elements' outer s, or in no orbital, as between the atoms. Most metals' empty p shells aren't projected on, so their neighbours' counts and shares take in part of that weight.", "The remaining notes are on the crystal's structure and ground state.", "r²SCAN puts the magnetic metals Cr, Fe and Co too low in energy beside many of their compounds, so one that has been made can seem unstable, most of all where that element is among its competing phases.", "r²SCAN can give a metal moments that are too large, or that the real one lacks, and can choose the wrong order."], "caution": "The crystal's structure or ground state is in some doubt; see the notes after the results.", "structure": {"cell": {"a": 4.717, "b": 8.854, "c": 2.936}, "sites": [["Nb", "2a", 0, 0, 0], ["Fe", "2c", 0.5, 0, 0.5], ["Fe", "4f", 0.25, 0.25, 0.5], ["B", "4i", 0, 0.3448, 0]], "relaxed_in": "r²SCAN", "starting_structure": "a calculated one from the Alexandria database"}, "values": {"filled_shells": {"Nb 4d": {"electrons_per_atom": 4.1, "centre_eV": -2.64, "lower_mark_eV": -6.0, "upper_mark_eV": -0.6}, "Fe 3d": {"electrons_per_atom": 6.8, "centre_eV": -2.67, "lower_mark_eV": -5.2, "upper_mark_eV": -0.7}, "B 2p": {"electrons_per_atom": 2.7, "centre_eV": -4.32, "lower_mark_eV": -7.0, "upper_mark_eV": -1.8}}, "states_at_the_fermi_level_per_eV_per_atom": 0.64, "mean_states_per_eV_per_atom_in_ranges_from_the_fermi_level": {"−1.5 to 0 eV": 0.79, "−0.3 to 0 eV": 0.62, "0 to 0.3 eV": 0.61, "0 to 1.5 eV": 0.62}, "shares_at_the_fermi_level_percent": {"Fe 3d": 70, "Nb 4d": 20, "B 2p": 5, "the rest": 5}, "states_at_the_fermi_level_per_eV_per_atom_of_its_element": {"Nb 4d": 0.78, "Fe 3d": 0.89, "B 2p": 0.1}}, "ground_state": {"method": "r²SCAN", "program": "our DFT code", "energy_above_hull_meV_per_atom": 242, "magnetic_order": "ferrimagnetic"}, "notes_on_the_results": {"notes": ["Within 1.5 eV of the Fermi level the density of states, per eV and atom and averaged over about 0.1 eV, is highest (1.13) at the upper end of that range. Within 1.5 eV of the Fermi level it is lowest (0.47) at +0.95 eV.", "The remaining notes are on the crystal's structure and ground state.", "The crystal's relaxation began in space group P6/mmm with 6 atoms in the primitive cell, and didn't keep that symmetry.", "Against the structure on which the magnetic orders were first compared, the lowest one's relaxation strains the crystal by up to 5.6% and shifts atoms by up to 0.10 Å."]}, "run_times": {"this_property": ["Our DFT code, r²SCAN single point with density of states (6 atoms, 972 k-points, 5,632-point k-mesh for the density of states, spin-polarised): 67 s on 16 vCPUs (Intel Xeon)."]}}